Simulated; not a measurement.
{"material": "amorphous Ta₀.₉Be₀.₁O₂.₀₁N₀.₂₂ on monolayer WSe₂", "family": "amorphous insulators on monolayer channels", "design": {"channel": "WSe2", "host": "Ta", "guest": "Be", "share": 0.1, "nitrogen": 0.1}, "what": "one periodic stack of amorphous Ta₀.₉Be₀.₁O₂.₀₁N₀.₂₂ and monolayer WSe₂, with two interfaces", "formula": "Be4Ta35W12H8N9O82Se24", "method": "A stack is periodic, with one perfect trigonal prismatic sheet of 12 formula units between the two faces of a film of the insulator. The film was melted and quenched alone by the learned potential PET-MAD, with every mass set to 25 u, and four hydrogens on each face, which extra anions balance (two H₂O in an oxide). Restraints kept it within 21 Å, the anions apart, and each hydrogen on an anion near its face. That potential, with D3's dispersion, laid the sheet on the film and set the stack's height. Then r²SCAN+rVV10 relaxed its atoms for up to about eight steps at Γ, and r²SCAN at one other k-point lined up the sheet and the film's middle by the potentials at their atoms. The insulator's edges are medians over 6 cells of the glass alone, which PET-MAD quenched and r²SCAN relaxed. They are from PBE0 with 1/ε∞ of exact exchange, in one snapshot of PET-MAD's zero-point and 300 K vibrations. The sheet is cut from the 2H crystal, as r²SCAN+rVV10 relaxes that. Its edges are the free sheet's in HSE06, each moved as spin–orbit coupling moves r²SCAN's. The code is our DFT code, but for the crystal, the spin–orbit shifts and the glass's ε∞, which are VASP's.", "check_against_measurements": {"summary": "This method failed its check, against 20 barriers for holes by photoemission on MoS₂ and WS₂ of one or more layers. A change of insulator was 1.31 eV off (root mean square), where 0.5 was allowed and predicting no change gives 1.28. The values were 1.0 eV off, and the worst, one each of TiO₂ and ZnO, 2.5 eV. Three changes of channel on silica were 0.95 eV off, against 0.57. Six conduction edges by internal photoemission were from 0.4 eV too low to 1.4 eV too high. These figures are from before hydrogen was tethered to the anions in the melt. The channel's gap, which the barrier for electrons subtracts, is unchecked, as are the density, the permittivity and the bonds.", "properties": {}}, "caveats": ["The barriers rest on the dipoles of the film's faces, which the potential and the assumed amount of hydrogen set, and the standard errors leave that out. The potential feels no long-range field, and nothing keeps a film unpolarised. So a stack's barriers are for the film's middle, between faces whose own can differ by 2 eV. An insulator that is grown on a sheet may meet it quite differently, and its screening of the sheet's gap isn't included.", "A stack has a gap if r²SCAN gives it over 0.3 eV at its one k-point. The others are averaged in, and the mean is unsound if they are the majority.", "By our own rule, a cell is partly crystallised if its cations' strongest Bragg peak is over half a perfect crystal's. Glassy ones have 0.15 to 0.4 of it, and some lie between.", "The hybrid's gaps of these glasses can miss those of real films by about 2 eV either way. Silica's is 9.9 eV against a measured 8.9 (Afanas'ev and Stesmans, 2000).", "The quick quench leaves defects in some films, such as molecules of water, or silicon with under four anions."], "this_stack": {"electron_barrier_ev": 0.485, "hole_barrier_ev": 2.422, "r2scan_gap_at_one_k_point_ev": 1.754}, "mean_of_all_stacks": {"electron_barrier_ev": 0.131, "hole_barrier_ev": 2.779, "percent_with_a_gap": 100.0}, "partly_crystallised": false, "strongest_bragg_peak_of_the_cations": 0.224, "closest_pair_across_without_hydrogen": {"atoms": "Se–O", "angstrom": 2.84}, "hydrogens_on_no_anion": 0, "oxygens_with_two_or_more_hydrogens": 0, "quench_ps": 13.8, "structure_from_learned_potential": {"lattice_angstrom": [[11.424, 0.0, 0.0], [-5.712, 9.894, 0.0], [0.0, 0.0, 25.307]], "sites_fractional": [["W", 0.1565, 0.6578, 0.0666], ["Se", 0.8241, 0.3236, 0.0018], ["Se", 0.8241, 0.3237, 0.1332], ["W", 0.3242, 0.9902, 0.0663], ["Se", 0.9894, 0.6556, 0.0007], ["Se", 0.99, 0.6575, 0.1324], ["W", 0.1565, 0.1562, 0.0662], ["Se", 0.8215, 0.8217, 0.0008], ["Se", 0.8245, 0.8239, 0.1326], ["W", 0.322, 0.489, 0.0682], ["Se", 0.9901, 0.157, 0.0007], ["Se", 0.9898, 0.1552, 0.1318], ["W", 0.4896, 0.824, 0.0681], ["Se", 0.1572, 0.49, 0.0016], ["Se", 0.1557, 0.4918, 0.1323], ["W", 0.4908, 0.3233, 0.0674], ["Se", 0.1572, 0.9899, 0.0004], ["Se", 0.156, 0.9882, 0.131], ["W", 0.6571, 0.6562, 0.0678], ["Se", 0.3247, 0.3244, 0.0018], ["Se", 0.3225, 0.3218, 0.1329], ["W", 0.8236, 0.9893, 0.0666], ["Se", 0.4874, 0.655, 0.0043], ["Se", 0.4899, 0.6566, 0.1339], ["W", 0.6571, 0.1571, 0.0673], ["Se", 0.3244, 0.8234, 0.001], ["Se", 0.3224, 0.8241, 0.1329], ["W", 0.8233, 0.4899, 0.0672], ["Se", 0.4915, 0.1579, 0.0011], ["Se", 0.4896, 0.1561, 0.1328], ["W", 0.9892, 0.8225, 0.0661], ["Se", 0.6567, 0.4901, 0.0015], ["Se", 0.6572, 0.4897, 0.1334], ["W", 0.99, 0.3232, 0.0672], ["Se", 0.6561, 0.9892, 0.0017], ["Se", 0.6584, 0.9909, 0.1331], ["N", 0.4596, 0.5154, 0.7184], ["O", 0.8251, 0.1695, 0.5609], ["Ta", 0.357, 0.1274, 0.8159], ["O", 0.9731, 0.084, 0.6882], ["Ta", 0.0699, 0.403, 0.4364], ["N", 0.8467, 0.3525, 0.7444], ["O", 0.8384, 0.9459, 0.598], ["N", 0.7881, 0.6444, 0.6141], ["N", 0.4226, 0.7482, 0.6732], ["O", 0.8635, 0.3413, 0.2851], ["O", 0.2941, 0.7606, 0.7612], ["O", 0.4329, 0.7521, 0.3543], ["O", 0.6316, 0.2596, 0.5728], ["O", 0.9043, 0.5347, 0.8243], ["Ta", 0.417, 0.9067, 0.7128], ["Ta", 0.7121, 0.2603, 0.6925], ["O", 0.7412, 0.1488, 0.8138], ["O", 0.2428, 0.228, 0.6878], ["O", 0.608, 0.9198, 0.7378], ["O", 0.4932, 0.4914, 0.8193], ["N", 0.9525, 0.7103, 0.3713], ["O", 0.6926, 0.7686, 0.6826], ["O", 0.7538, 0.9134, 0.8339], ["O", 0.0166, 0.3462, 0.843], ["O", 0.9338, 0.1114, 0.2915], ["O", 0.7382, 0.3178, 0.8806], ["O", 0.6465, 0.6197, 0.4451], ["O", 0.284, 0.2424, 0.5584], ["Ta", 0.7968, 0.3027, 0.53], ["N", 0.1856, 0.1404, 0.2468], ["Be", 0.2985, 0.0342, 0.475], ["O", 0.9223, 0.8227, 0.8467], ["O", 0.9298, 0.9331, 0.371], ["Ta", 0.435, 0.214, 0.5546], ["Ta", 0.863, 0.3541, 0.8228], ["N", 0.8467, 0.4043, 0.6389], ["O", 0.8056, 0.492, 0.5395], ["Ta", 0.9914, 0.298, 0.302], ["O", 0.707, 0.2271, 0.4702], ["Ta", 0.8004, 0.7571, 0.4018], ["O", 0.9985, 0.635, 0.7253], ["O", 0.2562, 0.7795, 0.4058], ["Ta", 0.6962, 0.4502, 0.6151], ["O", 0.4919, 0.9729, 0.4527], ["O", 0.6308, 0.0556, 0.3728], ["O", 0.3018, 0.475, 0.6268], ["O", 0.1155, 0.7706, 0.823], ["Ta", 0.8971, 0.6846, 0.5342], ["Ta", 0.4265, 0.5883, 0.854], ["O", 0.4294, 0.4401, 0.3061], ["O", 0.6986, 0.6236, 0.3479], ["O", 0.4922, 0.7456, 0.4677], ["Be", 0.9034, 0.951, 0.8388], ["Ta", 0.7126, 0.7612, 0.6075], ["O", 0.2747, 0.4312, 0.8845], ["Ta", 0.5603, 0.1499, 0.4136], ["O", 0.5221, 0.2821, 0.7898], ["O", 0.7824, 0.1484, 0.664], ["O", 0.533, 0.6997, 0.5789], ["O", 0.1191, 0.9769, 0.6408], ["O", 0.4439, 0.171, 0.4799], ["Ta", 0.23, 0.9189, 0.5983], ["O", 0.0372, 0.6653, 0.4949], ["Ta", 0.6352, 0.9673, 0.8109], ["Ta", 0.0205, 0.743, 0.3007], ["O", 0.0432, 0.7874, 0.5777], ["O", 0.7461, 0.6013, 0.7697], ["Ta", 0.2996, 0.8205, 0.8311], ["Ta", 0.9471, 0.7035, 0.7844], ["O", 0.1917, 0.9489, 0.4324], ["O", 0.4061, 0.0992, 0.3744], ["Ta", 0.9025, 0.1262, 0.6218], ["O", 0.9672, 0.4055, 0.4964], ["O", 0.4023, 0.4707, 0.5093], ["O", 0.3162, 0.9888, 0.8657], ["O", 0.3195, 0.8187, 0.5774], ["O", 0.0818, 0.3178, 0.233], ["O", 0.6429, 0.3374, 0.3875], ["Ta", 0.0815, 0.7462, 0.429], ["O", 0.4298, 0.3651, 0.399], ["O", 0.5118, 0.9172, 0.8728], ["Be", 0.2571, 0.0003, 0.3756], ["Ta", 0.5776, 0.4516, 0.7539], ["O", 0.1028, 0.4095, 0.7015], ["O", 0.9153, 0.7767, 0.4636], ["Ta", 0.3024, 0.3818, 0.3618], ["Ta", 0.5322, 0.7157, 0.7197], ["O", 0.4494, 0.986, 0.7893], ["Ta", 0.5482, 0.8789, 0.4066], ["O", 0.2765, 0.8887, 0.6723], ["O", 0.7409, 0.7286, 0.5314], ["Ta", 0.2241, 0.3675, 0.5482], ["O", 0.5746, 0.697, 0.8985], ["O", 0.1634, 0.9538, 0.3276], ["O", 0.0713, 0.2645, 0.5982], ["O", 0.165, 0.206, 0.347], ["O", 0.2552, 0.0058, 0.5324], ["O", 0.1419, 0.6045, 0.6362], ["Ta", 0.2393, 0.6371, 0.3585], ["O", 0.1687, 0.708, 0.3043], ["O", 0.0158, 0.0984, 0.8393], ["Ta", 0.3098, 0.6599, 0.6034], ["Ta", 0.1496, 0.2817, 0.8397], ["O", 0.541, 0.0962, 0.6994], ["O", 0.2832, 0.2148, 0.8509], ["O", 0.5315, 0.4034, 0.5798], ["Be", 0.8017, 0.4349, 0.276], ["O", 0.9757, 0.2848, 0.3819], ["O", 0.9015, 0.5865, 0.2661], ["O", 0.651, 0.3932, 0.2844], ["O", 0.2163, 0.3488, 0.775], ["O", 0.9865, 0.864, 0.7425], ["O", 0.1259, 0.3048, 0.4859], ["O", 0.3884, 0.1001, 0.6125], ["O", 0.3064, 0.6754, 0.8633], ["O", 0.2409, 0.0599, 0.7596], ["O", 0.2436, 0.5512, 0.543], ["O", 0.0627, 0.5563, 0.4036], ["O", 0.4984, 0.7186, 0.7957], ["O", 0.9671, 0.8659, 0.2674], ["Ta", 0.0985, 0.0303, 0.7049], ["N", 0.6272, 0.3872, 0.6878], ["N", 0.2566, 0.4963, 0.4067], ["Ta", 0.0002, 0.4949, 0.6858], ["O", 0.1667, 0.4656, 0.3135], ["Ta", 0.5478, 0.6394, 0.5002], ["O", 0.7028, 0.858, 0.4064], ["Ta", 0.2654, 0.3953, 0.696], ["Ta", 0.5857, 0.4357, 0.3434], ["Ta", 0.0354, 0.0225, 0.3126], ["H", 0.1638, 0.2119, 0.2328], ["H", 0.1808, 0.0807, 0.2161], ["H", 0.2824, 0.1899, 0.2602], ["H", 0.1509, 0.4101, 0.227], ["H", 0.9997, 0.8446, 0.8687], ["H", 0.5191, 0.8615, 0.9], ["H", 0.68, 0.2258, 0.8915], ["H", 0.6584, 0.7569, 0.8796]]}, "structure_after_r2scan": {"lattice_angstrom": [[11.424, 0.0, 0.0], [-5.712, 9.894, 0.0], [0.0, 0.0, 25.307]], "sites_fractional": [["W", 0.125, 0.6351, 0.0627], ["Se", 0.7926, 0.3002, 0.9985], ["Se", 0.7918, 0.3009, 0.1303], ["W", 0.2929, 0.9677, 0.0627], ["Se", 0.9575, 0.6329, 0.9966], ["Se", 0.9587, 0.6345, 0.1291], ["W", 0.1248, 0.1337, 0.0634], ["Se", 0.791, 0.7999, 0.9973], ["Se", 0.7919, 0.7998, 0.1295], ["W", 0.2895, 0.4659, 0.0642], ["Se", 0.9587, 0.1345, 0.9975], ["Se", 0.9581, 0.1326, 0.1299], ["W", 0.4574, 0.8002, 0.0639], ["Se", 0.1241, 0.4663, 0.9975], ["Se", 0.1241, 0.4698, 0.1292], ["W", 0.4591, 0.3008, 0.0634], ["Se", 0.1251, 0.9674, 0.9968], ["Se", 0.1246, 0.9651, 0.128], ["W", 0.6244, 0.6335, 0.0635], ["Se", 0.2917, 0.3006, 0.9978], ["Se", 0.2922, 0.3003, 0.1294], ["W", 0.7924, 0.9666, 0.0636], ["Se", 0.4536, 0.6307, 0.9992], ["Se", 0.4577, 0.6335, 0.13], ["W", 0.6253, 0.1341, 0.064], ["Se", 0.2925, 0.8012, 0.9968], ["Se", 0.291, 0.8012, 0.1292], ["W", 0.7918, 0.4673, 0.0635], ["Se", 0.4602, 0.1352, 0.9971], ["Se", 0.458, 0.1337, 0.1295], ["W", 0.9574, 0.7994, 0.0628], ["Se", 0.6252, 0.4675, 0.9972], ["Se", 0.6254, 0.4675, 0.1297], ["W", 0.9583, 0.3001, 0.0642], ["Se", 0.6254, 0.9669, 0.9982], ["Se", 0.6255, 0.9667, 0.1297], ["N", 0.4645, 0.5205, 0.7187], ["O", 0.8326, 0.178, 0.5642], ["Ta", 0.3691, 0.1372, 0.8167], ["O", 0.9853, 0.098, 0.6918], ["Ta", 0.0788, 0.4072, 0.4386], ["N", 0.8573, 0.3651, 0.7435], ["O", 0.8503, 0.9562, 0.6008], ["N", 0.7948, 0.6506, 0.6143], ["N", 0.4223, 0.7504, 0.6734], ["O", 0.8741, 0.3449, 0.2876], ["O", 0.3043, 0.769, 0.763], ["O", 0.4411, 0.7578, 0.3543], ["O", 0.6352, 0.2652, 0.573], ["O", 0.9161, 0.5423, 0.8243], ["Ta", 0.4218, 0.9147, 0.7131], ["Ta", 0.7187, 0.2671, 0.6933], ["O", 0.7466, 0.1577, 0.8081], ["O", 0.2554, 0.2371, 0.6863], ["O", 0.6099, 0.9246, 0.7359], ["O", 0.5058, 0.504, 0.8195], ["N", 0.9598, 0.712, 0.3741], ["O", 0.6948, 0.7715, 0.6824], ["O", 0.7712, 0.9292, 0.8288], ["O", 0.0237, 0.3488, 0.8425], ["O", 0.9417, 0.1143, 0.2944], ["O", 0.7451, 0.3207, 0.8787], ["O", 0.6589, 0.6256, 0.4476], ["O", 0.2912, 0.2491, 0.5585], ["Ta", 0.8051, 0.3107, 0.5317], ["N", 0.1849, 0.1325, 0.2461], ["Be", 0.3053, 0.0387, 0.476], ["O", 0.924, 0.8239, 0.8481], ["O", 0.9436, 0.9403, 0.376], ["Ta", 0.4411, 0.2178, 0.5551], ["Ta", 0.8729, 0.3614, 0.8225], ["N", 0.8491, 0.4049, 0.6389], ["O", 0.8119, 0.498, 0.5407], ["Ta", 0.0032, 0.302, 0.3027], ["O", 0.7157, 0.2317, 0.4721], ["Ta", 0.8104, 0.7611, 0.4033], ["O", 0.0098, 0.6452, 0.7256], ["O", 0.2679, 0.7805, 0.4104], ["Ta", 0.6999, 0.4561, 0.6157], ["O", 0.5038, 0.9797, 0.4536], ["O", 0.6392, 0.0624, 0.373], ["O", 0.31, 0.484, 0.6261], ["O", 0.125, 0.7806, 0.8238], ["Ta", 0.9051, 0.6911, 0.5356], ["Ta", 0.4399, 0.6011, 0.8557], ["O", 0.4384, 0.4454, 0.3076], ["O", 0.708, 0.6289, 0.3491], ["O", 0.5017, 0.752, 0.4678], ["Be", 0.9165, 0.9579, 0.838], ["Ta", 0.7223, 0.7709, 0.6074], ["O", 0.2855, 0.4417, 0.8826], ["Ta", 0.569, 0.156, 0.4148], ["O", 0.5344, 0.2917, 0.7898], ["O", 0.792, 0.155, 0.6675], ["O", 0.5436, 0.708, 0.579], ["O", 0.1243, 0.9874, 0.6417], ["O", 0.4503, 0.1737, 0.4802], ["Ta", 0.2355, 0.9274, 0.6005], ["O", 0.0469, 0.6708, 0.498], ["Ta", 0.6465, 0.9751, 0.8087], ["Ta", 0.0264, 0.7445, 0.303], ["O", 0.0499, 0.7959, 0.5796], ["O", 0.757, 0.6089, 0.7698], ["Ta", 0.3099, 0.8315, 0.8325], ["Ta", 0.9571, 0.712, 0.7853], ["O", 0.2017, 0.9516, 0.4332], ["O", 0.4149, 0.1056, 0.3751], ["Ta", 0.9123, 0.1357, 0.624], ["O", 0.9748, 0.4122, 0.4988], ["O", 0.4112, 0.4786, 0.5105], ["O", 0.3291, 0.9991, 0.8669], ["O", 0.3278, 0.8294, 0.58], ["O", 0.0913, 0.3203, 0.2337], ["O", 0.6506, 0.3455, 0.392], ["Ta", 0.091, 0.7485, 0.4315], ["O", 0.4357, 0.3731, 0.4005], ["O", 0.5278, 0.9327, 0.871], ["Be", 0.2659, 0.0048, 0.3762], ["Ta", 0.5867, 0.4607, 0.755], ["O", 0.1149, 0.4258, 0.7024], ["O", 0.9263, 0.7812, 0.4653], ["Ta", 0.3073, 0.386, 0.3616], ["Ta", 0.5353, 0.7205, 0.7194], ["O", 0.4542, 0.9968, 0.7883], ["Ta", 0.5577, 0.8849, 0.4063], ["O", 0.2764, 0.8939, 0.6747], ["O", 0.7537, 0.743, 0.532], ["Ta", 0.235, 0.3768, 0.55], ["O", 0.5898, 0.7051, 0.9005], ["O", 0.1708, 0.9535, 0.3288], ["O", 0.0816, 0.2744, 0.6011], ["O", 0.1764, 0.2064, 0.3477], ["O", 0.263, 0.0128, 0.5337], ["O", 0.1393, 0.608, 0.6332], ["Ta", 0.2481, 0.6413, 0.3611], ["O", 0.1733, 0.7067, 0.3072], ["O", 0.0312, 0.1037, 0.8394], ["Ta", 0.3092, 0.6649, 0.6038], ["Ta", 0.1606, 0.2884, 0.8396], ["O", 0.5459, 0.1012, 0.6972], ["O", 0.2975, 0.2261, 0.8521], ["O", 0.5361, 0.4089, 0.5809], ["Be", 0.8095, 0.4361, 0.279], ["O", 0.9894, 0.2913, 0.3832], ["O", 0.9071, 0.5879, 0.2693], ["O", 0.6586, 0.3938, 0.2881], ["O", 0.2214, 0.3495, 0.7737], ["O", 0.9968, 0.873, 0.7442], ["O", 0.1323, 0.3093, 0.4887], ["O", 0.3927, 0.1078, 0.6146], ["O", 0.3227, 0.6896, 0.865], ["O", 0.2511, 0.0729, 0.7607], ["O", 0.2517, 0.5603, 0.5422], ["O", 0.0701, 0.5607, 0.4059], ["O", 0.5103, 0.7281, 0.7961], ["O", 0.9685, 0.8654, 0.2713], ["Ta", 0.1081, 0.041, 0.7067], ["N", 0.634, 0.3948, 0.6887], ["N", 0.264, 0.5017, 0.4091], ["Ta", 0.0044, 0.5017, 0.6865], ["O", 0.1833, 0.4664, 0.3156], ["Ta", 0.5572, 0.6478, 0.5016], ["O", 0.7099, 0.8605, 0.4056], ["Ta", 0.273, 0.4017, 0.6958], ["Ta", 0.5929, 0.4406, 0.3456], ["Ta", 0.0412, 0.0238, 0.3151], ["H", 0.1656, 0.2059, 0.2322], ["H", 0.1738, 0.0694, 0.2158], ["H", 0.2834, 0.1787, 0.2574], ["H", 0.165, 0.4108, 0.2276], ["H", 0.9925, 0.8388, 0.8739], ["H", 0.5403, 0.8873, 0.9011], ["H", 0.6831, 0.2287, 0.8888], ["H", 0.6778, 0.7447, 0.8833]]}, "definitions": "The barrier for holes is the channel's valence edge less the insulator's, and that for electrons is the insulator's conduction edge less the channel's. By our own rule, the glass's valence edge passes over one filled level for every 20 anions, which in oxides usually puts it 0.2 to 0.7 eV under the highest, and with nitrogen can put it further. Its conduction edge passes over up to as many empty levels that are spread over fewer than ten atoms.", "run_times": ["r²SCAN and HSE06 on the channel in our DFT code, 2 runs (3 to 12 atoms): 24 to 45 s each on 16 vCPUs (AMD EPYC, Intel Xeon).", "melt, quench and vibrations of the glass with PET-MAD, 6 runs (97 atoms): 979 to 2,559 s each on 4 vCPUs (AMD EPYC, Intel Xeon).", "r²SCAN relaxation of the glass in our DFT code, 6 runs (97 atoms): 176 to 738 s each on 16 vCPUs (AMD EPYC, Intel Xeon).", "levels of the glass in our DFT code, once with HSE06 and twice with dielectric-dependent PBE0, 6 runs (97 atoms): 195 to 451 s each on 16 vCPUs (AMD EPYC).", "melt and quench of the film with PET-MAD, 16 runs (138 atoms): 1,253 to 2,501 s each on 4 vCPUs (AMD EPYC, Intel Xeon).", "relaxation of the sheet on the film with PET-MAD and D3, 16 runs (174 atoms): 424 to 708 s each on 4 vCPUs (AMD EPYC, Intel Xeon).", "r²SCAN+rVV10 relaxation of the stack in our DFT code, 16 runs (174 atoms): 92 to 639 s each on 16 vCPUs (AMD EPYC, Intel Xeon)."]}